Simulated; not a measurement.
{"formula": "La2CdCl8", "space_group": "C2/m", "property": "electric field gradients and quadrupole couplings", "method": {"name": "r²SCAN+rVV10", "program": "dft", "known_error": "In our tests on 74 crystals, 83 quadrupole couplings of various elements lay typically 10% from the measured ones, and within 25% four times in five, though small ones can be far off."}, "notes": ["The gradients are for atoms at rest. Vzz is the tensor's principal value of largest size. A coupling is the size of eQVzz/h, for the isotope's tabulated quadrupole moment Q (Stone, IAEA, INDC(NDS)-0833, 2021). A site's number counts its element's sites in the structure's order.", "The remaining notes are on the crystal's structure and ground state.", "The gap of a halide in r²SCAN+rVV10 is typically 25 to 35% too narrow, by our tests."], "caution": "Some of these results are doubtful; see the notes after them.", "structure": {"cell": {"a": 19.907, "b": 4.072, "c": 7.232, "beta": 92.22}, "sites": [["La", "4i", 0.3419, 0, 0.6782], ["Cd", "2a", 0, 0, 0], ["Cl", "4i", 0.1044, 0, 0.5297], ["Cl", "4i", 0.133, 0, 0.0296], ["Cl", "4i", 0.264, 0, 0.3118], ["Cl", "4i", 0.4889, 0, 0.766]], "relaxed_in": "r²SCAN+rVV10", "starting_structure": "a calculated one from the Alexandria database"}, "values": {"sites": {"La": {"Vzz_1e21_V_per_m2": -8.04, "asymmetry": 0.46, "isotope": "139La", "quadrupole_coupling_size_MHz": 40.0, "highest_NQR_line_MHz": 8.4}, "Cd": {"Vzz_1e21_V_per_m2": 4.76, "asymmetry": 0.55}, "Cl1": {"Vzz_1e21_V_per_m2": -5.46, "asymmetry": 0.05, "Vzz_axis": "at 88° to its shortest bond (to La)", "isotope": "35Cl", "quadrupole_coupling_size_MHz": 10.8, "highest_NQR_line_MHz": 5.39}, "Cl2": {"Vzz_1e21_V_per_m2": 2.58, "asymmetry": 0.75, "Vzz_axis": "at 24° to its shortest bond (to Cd)", "isotope": "35Cl", "quadrupole_coupling_size_MHz": 5.09, "highest_NQR_line_MHz": 2.77}, "Cl3": {"Vzz_1e21_V_per_m2": -2.22, "asymmetry": 0.52, "Vzz_axis": "at 71° to its shortest bond (to La)", "isotope": "35Cl", "quadrupole_coupling_size_MHz": 4.38, "highest_NQR_line_MHz": 2.28}, "Cl4": {"Vzz_1e21_V_per_m2": -5.3, "asymmetry": 0.85, "Vzz_axis": "at 64° to its shortest bond (to Cd)", "isotope": "35Cl", "quadrupole_coupling_size_MHz": 10.5, "highest_NQR_line_MHz": 5.83}}}, "ground_state": {"method": "r²SCAN+rVV10", "program": "dft", "energy_above_hull_meV_per_atom": 55, "magnetic_order": "none"}, "notes_on_the_results": {"notes": ["By Löwdin's projections, Cl1's p orbital along the axis of Vzz holds 1.87 electrons, and the two across it 1.76 each on average; Cl2's p orbital along the axis of Vzz holds 1.83 electrons, and the two across it 1.84 each on average; Cl4's p orbital along the axis of Vzz holds 1.90 electrons, and the two across it 1.84 each on average. These counts move charge from anions to cations, so they compare only between sites with like neighbours, and to about 0.03 electron. In our tests an imbalance of under 0.2 electron followed the gradient poorly.", "Where the asymmetry is near 1, Vzz's sign and axis say little."]}, "run_times": {"this_property": ["r²SCAN+rVV10 single point with electric field gradients (11 atoms, 135 k-points): 18 s on 16 vCPUs (Intel Xeon).", "r²SCAN+rVV10 single point (11 atoms, 135 k-points): 10 s on 16 vCPUs (Intel Xeon).", "Together these used 7.5 vCPU-minutes."]}}